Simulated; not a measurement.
{"material": "amorphous SiO₂/largely crystalline HfO₂ with an oxide layer of 75% Na and 25% Mo", "family": "dipole layers between amorphous silica and largely crystalline hafnia", "design": {"dopant": "Na", "codopant": "Mo", "share": 25}, "added_cations_1e14_per_cm2": {"Mo": 1.81, "Na": 5.44}, "method": "Learned potentials made this structure. NEP89 quenched the two films, and PET-MAD relaxed them, and then, with every mass set to 25 u, melted the middle of the stack at 5000 K, held it at 3200 K for 4.5 ps, cooled it to 1400 K in 9 ps and then to 100 K, and relaxed it. r²SCAN at 500 eV (PAW, Γ point, dipole correction) then relaxed it for up to 12 steps, towards 0.12 eV/Å. Atoms tagged 0 stayed where the potentials put them, and those tagged 2 moved as one body. The undoped stacks' and crystalline oxides' values were calculated beforehand in the DFT code, with the same PAW files. A threshold shift is the vacuum step of a blank, which is the same stack with a layer of HfO₂, less this stack's.", "check_against_measurements": "This method missed its check: for six elements, differences between mean shifts were 0.32 V off, where 0.25 was allowed and predicting no change gives 0.44. That supports a large change's direction, and not its size. The other quantities are unchecked. No measured shift was compared for Mo. No measured shift was compared for Na.", "limits": "There is no silicon channel, gate metal or fixed charge, and the layer was put at the interface by hand. The potentials have no explicit long-range electrostatics. PET-MAD's energies favour large dipoles more than r²SCAN's do, so it probably exaggerates differences between layers. The slab's free faces can set its gap. The melt's height is fixed by an assumed volume for each oxide, which the added thickness mostly repeats.", "note": "This is one small glass. Its step scatters from glass to glass by 0.6 to 1.2 V, depending on the layer, so only the mean of many is a prediction. A state's shares are as the DFT code divides it among the atoms, and another division would give other shares.", "zero_of_the_shifts": "The blank only adds HfO₂ to HfO₂, which should shift nothing, yet its vacuum step lies 0.26 ± 0.05 V from that of the stack with no layer, for an unknown cause. So the zero of these shifts is unsure by about that much, and those from the blank were mostly more negative than the measured ones.", "threshold_shift_of_all_cells_V": {"mean": -1.388, "standard_error": 0.07, "cells": 127, "mean_from_the_stack_with_no_layer": -1.122}, "r2SCAN": {"vacuum_step_hafnia_less_silica_eV": 0.666, "slab_gap_eV": 1.897, "highest_filled_state_shares": {"O": 0.95, "Si": 0.0, "Hf": 0.05, "Na": 0.0, "Mo": 0.0}, "lowest_empty_state_shares": {"O": 0.39, "Si": 0.01, "Hf": 0.0, "Na": 0.01, "Mo": 0.58}, "threshold_shift_V": -2.285, "largest_force_left_eV_per_angstrom": 0.098, "dopants": {"Mo": {"effective_coordination_number": 4.24, "oxygen_bond_angstrom": 1.814, "share_of_its_oxygens_on_Si": 0.4, "share_of_its_oxygens_on_Hf": 0.2}, "Na": {"effective_coordination_number": 4.09, "oxygen_bond_angstrom": 2.355, "share_of_its_oxygens_on_Si": 0.45, "share_of_its_oxygens_on_Hf": 0.36}}, "Si_O_Si_bridges": 45, "oxygens_on_one_Si": 6, "O_O_bonds": 0}, "structure_from_the_learned_potentials": {"cell_angstrom": [10.5, 10.5, 29.0], "elements": "O O O O O O Si Si O Si Si O Si Si O O O Si O O O O O Si O Si O O O O O O Si O O Si Si Si O Si O O O O Si O O O Si O O Si Si Si O Si O O O Si O Si O O O Si O O O Si O O O Hf O Hf O O Hf O O O O O Hf Hf O O O O O O Hf O Hf O O O O Hf O O O O O O Hf Hf Hf Hf O O Hf O O O Hf Hf O O O Hf O O O Hf Hf Hf O Hf O O O Hf Hf O O Hf O O O O O Hf Na O Na O O Na Na Mo O O Na O O O Mo O Na", "tags": "01001011010111000000111110000110010111011001010100001110001000111111111121122112221212221211211211112221111212112222212221212222212112111211211111111111111111111", "positions_angstrom": [[6.141, 8.973, 7.457], [10.278, 3.455, 12.235], [9.391, 1.949, 9.217], [10.166, 5.298, 6.411], [0.877, 7.885, 10.107], [6.963, 2.756, 8.57], [8.341, 3.197, 9.299], [0.33, 10.49, 15.025], [1.742, 6.793, 5.639], [4.996, 8.627, 10.335], [8.683, 5.002, 7.017], [9.089, 0.447, 11.281], [8.67, 3.523, 12.302], [3.104, 9.73, 13.672], [5.403, 3.307, 6.612], [3.148, 7.397, 7.816], [1.824, 9.548, 8.14], [3.17, 6.574, 6.411], [3.683, 3.306, 8.59], [4.172, 9.455, 9.206], [6.2, 7.76, 15.433], [9.715, 0.082, 13.783], [9.131, 6.762, 11.071], [3.537, 3.251, 10.243], [4.513, 7.086, 10.283], [0.199, 6.823, 6.162], [8.494, 9.266, 6.733], [4.538, 7.1, 5.683], [6.724, 8.22, 5.162], [3.97, 1.913, 11.139], [1.832, 4.55, 13.372], [7.877, 6.436, 6.796], [0.592, 8.653, 8.727], [2.001, 3.411, 10.711], [10.077, 9.801, 9.211], [9.041, 0.426, 9.648], [0.239, 7.016, 11.359], [6.596, 8.887, 12.08], [7.638, 0.006, 8.971], [7.807, 6.264, 11.831], [2.036, 2.126, 13.089], [3.407, 5.007, 6.663], [8.854, 4.558, 8.591], [0.938, 5.583, 11.153], [5.357, 8.448, 6.1], [8.138, 4.974, 12.834], [4.016, 9.436, 6.442], [2.657, 10.227, 12.114], [8.147, 7.855, 5.951], [7.968, 3.675, 6.332], [6.979, 1.038, 6.624], [7.304, 10.127, 7.445], [3.225, 1.252, 12.437], [5.273, 5.676, 10.083], [7.168, 7.494, 12.708], [4.506, 4.257, 7.578], [0.11, 7.644, 7.563], [5.345, 5.358, 8.492], [6.664, 8.682, 10.427], [3.329, 9.028, 7.891], [9.567, 7.525, 5.183], [6.842, 2.643, 6.96], [8.005, 3.35, 10.855], [7.24, 10.16, 12.85], [4.966, 9.127, 11.924], [8.549, 0.609, 12.811], [4.447, 4.477, 10.8], [0.653, 1.589, 15.308], [6.735, 5.762, 10.734], [1.199, 4.198, 11.886], [0.502, 7.718, 12.731], [4.024, 0.647, 13.802], [10.351, 3.606, 23.836], [3.26, 9.338, 18.471], [10.312, 7.828, 19.819], [10.349, 10.297, 22.311], [5.1, 9.179, 22.024], [6.846, 5.317, 20.094], [5.102, 6.608, 19.67], [5.099, 6.457, 21.824], [5.1, 3.927, 22.014], [6.848, 3.608, 23.834], [4.919, 2.757, 18.023], [8.599, 9.182, 22.018], [5.102, 1.466, 19.683], [6.849, 5.046, 22.304], [10.352, 6.413, 23.776], [10.347, 1.164, 23.788], [6.846, 2.536, 19.75], [1.599, 9.177, 22.019], [10.347, 5.318, 20.18], [3.37, 5.29, 20.178], [1.599, 7.705, 23.408], [3.352, 0.061, 20.15], [3.309, 3.999, 18.584], [8.6, 3.932, 22.022], [6.772, 7.84, 19.907], [1.584, 2.852, 18.191], [8.686, 5.346, 18.185], [6.884, 9.333, 18.577], [5.107, 1.206, 21.827], [8.6, 6.459, 21.822], [3.346, 8.853, 23.838], [6.863, 0.042, 20.207], [1.595, 8.13, 18.099], [3.773, 8.346, 14.099], [6.872, 4.032, 18.24], [1.6, 2.458, 23.413], [8.579, 6.708, 19.662], [5.099, 7.706, 23.411], [3.348, 2.586, 20.025], [10.358, 2.611, 20.043], [10.352, 5.044, 22.305], [3.35, 6.41, 23.78], [1.604, 6.454, 21.822], [10.348, 8.854, 23.835], [3.349, 10.291, 22.31], [10.332, 9.328, 18.312], [6.849, 6.414, 23.779], [6.85, 8.855, 23.837], [8.601, 1.212, 21.827], [1.582, 1.442, 19.716], [1.601, 3.925, 22.018], [1.635, 0.115, 18.21], [3.351, 3.604, 23.835], [3.35, 5.043, 22.305], [8.599, 7.709, 23.406], [5.101, 2.46, 23.409], [3.352, 1.162, 23.779], [8.62, 1.472, 19.677], [1.596, 1.205, 21.83], [5.1, 7.986, 17.863], [5.031, 5.252, 18.179], [6.85, 10.297, 22.312], [10.392, 4.041, 18.6], [10.341, 0.056, 20.078], [2.994, 3.295, 15.699], [8.6, 2.459, 23.413], [0.33, 4.146, 15.533], [8.771, 2.829, 18.082], [6.854, 1.164, 23.787], [5.176, 0.028, 18.243], [8.493, 0.085, 18.216], [1.584, 6.751, 19.654], [0.561, 9.762, 11.844], [8.504, 8.083, 18.042], [4.34, 1.228, 16.272], [6.98, 4.144, 16.318], [3.664, 6.42, 15.905], [7.999, 6.372, 16.206], [4.989, 4.62, 15.662], [4.547, 7.921, 15.93], [3.672, 9.489, 16.384], [1.673, 9.814, 14.44], [1.734, 6.888, 14.386], [3.405, 7.808, 19.844], [10.275, 9.7, 16.265], [8.234, 2.191, 13.187], [1.546, 3.176, 14.757], [1.607, 5.322, 18.239], [8.647, 2.733, 15.785]]}, "structure_after_r2SCAN": {"cell_angstrom": [10.5, 10.5, 29.0], "elements": "O O O O O O Si Si O Si Si O Si Si O O O Si O O O O O Si O Si O O O O O O Si O O Si Si Si O Si O O O O Si O O O Si O O Si Si Si O Si O O O Si O Si O O O Si O O O Si O O O Hf O Hf O O Hf O O O O O Hf Hf O O O O O O Hf O Hf O O O O Hf O O O O O O Hf Hf Hf Hf O O Hf O O O Hf Hf O O O Hf O O O Hf Hf Hf O Hf O O O Hf Hf O O Hf O O O O O Hf Na O Na O O Na Na Mo O O Na O O O Mo O Na", "tags": "01001011010111000000111110000110010111011001010100001110001000111111111121122112221212221211211211112221111212112222212221212222212112111211211111111111111111111", "positions_angstrom": [[6.141, 8.973, 7.457], [10.224, 3.38, 12.192], [9.391, 1.949, 9.217], [10.166, 5.298, 6.411], [0.879, 7.864, 10.086], [6.963, 2.756, 8.57], [8.342, 3.195, 9.295], [0.215, 10.591, 14.952], [1.742, 6.793, 5.639], [4.96, 8.632, 10.356], [8.683, 5.002, 7.017], [9.009, 0.456, 11.268], [8.626, 3.562, 12.268], [2.969, 9.765, 13.614], [5.403, 3.307, 6.612], [3.148, 7.397, 7.816], [1.824, 9.548, 8.14], [3.17, 6.574, 6.411], [3.683, 3.306, 8.59], [4.172, 9.455, 9.206], [6.069, 8.092, 15.198], [9.594, 0.145, 13.728], [9.03, 6.876, 10.944], [3.491, 3.262, 10.226], [4.464, 7.1, 10.259], [0.199, 6.823, 6.162], [8.494, 9.266, 6.733], [4.538, 7.1, 5.683], [6.724, 8.22, 5.162], [3.935, 1.939, 11.11], [1.778, 4.604, 13.19], [7.877, 6.436, 6.796], [0.592, 8.653, 8.727], [1.931, 3.405, 10.59], [10.077, 9.801, 9.211], [9.039, 0.424, 9.649], [0.149, 6.967, 11.268], [6.53, 8.919, 12.106], [7.638, 0.006, 8.971], [7.778, 6.33, 11.789], [1.952, 2.183, 12.958], [3.407, 5.007, 6.663], [8.854, 4.558, 8.591], [0.682, 5.481, 10.956], [5.357, 8.448, 6.1], [8.185, 5.048, 12.765], [4.016, 9.436, 6.442], [2.564, 10.252, 12.022], [8.147, 7.855, 5.951], [7.968, 3.675, 6.332], [6.979, 1.038, 6.624], [7.304, 10.127, 7.445], [3.128, 1.266, 12.367], [5.22, 5.69, 10.085], [7.16, 7.541, 12.7], [4.506, 4.257, 7.578], [0.11, 7.644, 7.563], [5.345, 5.358, 8.492], [6.618, 8.716, 10.446], [3.329, 9.028, 7.891], [9.567, 7.525, 5.183], [6.842, 2.643, 6.96], [7.954, 3.382, 10.827], [7.124, 10.235, 12.833], [4.9, 9.116, 11.937], [8.435, 0.677, 12.779], [4.361, 4.514, 10.792], [0.586, 1.679, 15.19], [6.664, 5.781, 10.761], [1.105, 4.172, 11.762], [0.429, 7.575, 12.677], [3.903, 0.677, 13.737], [10.197, 3.855, 23.659], [3.071, 9.577, 18.295], [10.156, 8.064, 19.678], [10.195, 10.546, 22.133], [4.946, 9.427, 21.846], [6.717, 5.561, 19.916], [4.956, 6.831, 19.519], [4.945, 6.705, 21.647], [4.946, 4.176, 21.837], [6.693, 3.856, 23.656], [4.737, 2.952, 17.809], [8.445, 9.431, 21.841], [4.939, 1.694, 19.495], [6.695, 5.294, 22.127], [10.198, 6.662, 23.599], [10.193, 1.412, 23.61], [6.681, 2.78, 19.544], [1.444, 9.426, 21.842], [10.205, 5.568, 20.005], [3.202, 5.544, 19.99], [1.444, 7.953, 23.23], [3.192, 0.31, 19.959], [3.16, 4.225, 18.41], [8.446, 4.181, 21.844], [6.613, 8.088, 19.765], [1.429, 3.081, 18.016], [8.547, 5.581, 18.015], [6.732, 9.564, 18.425], [4.953, 1.455, 21.649], [8.445, 6.708, 21.644], [3.192, 9.102, 23.661], [6.702, 0.298, 20.023], [1.426, 8.353, 17.948], [3.566, 8.349, 13.98], [6.752, 4.284, 18.08], [1.445, 2.707, 23.235], [8.423, 6.941, 19.506], [4.945, 7.955, 23.233], [3.201, 2.837, 19.851], [10.203, 2.854, 19.882], [10.197, 5.292, 22.127], [3.196, 6.659, 23.602], [1.45, 6.703, 21.644], [10.194, 9.103, 23.658], [3.195, 10.54, 22.132], [10.161, 9.537, 18.209], [6.694, 6.662, 23.602], [6.696, 9.104, 23.659], [8.446, 1.46, 21.65], [1.427, 1.687, 19.545], [1.447, 4.174, 21.84], [1.47, 0.346, 18.033], [3.196, 3.853, 23.658], [3.196, 5.292, 22.128], [8.444, 7.958, 23.229], [4.947, 2.708, 23.232], [3.198, 1.411, 23.602], [8.462, 1.712, 19.506], [1.441, 1.453, 21.652], [5.017, 8.15, 17.678], [4.904, 5.454, 18.044], [6.696, 10.546, 22.134], [10.244, 4.275, 18.445], [10.184, 0.306, 19.91], [2.866, 3.426, 15.549], [8.446, 2.708, 23.236], [0.192, 4.258, 15.293], [8.638, 3.056, 17.908], [6.7, 1.413, 23.61], [5.006, 0.218, 18.06], [8.334, 0.314, 18.048], [1.439, 6.97, 19.484], [0.446, 9.682, 11.994], [8.339, 8.303, 17.892], [4.241, 1.367, 16.132], [6.869, 4.402, 16.152], [3.66, 6.516, 15.788], [7.858, 6.672, 16.055], [4.849, 4.663, 15.525], [4.455, 8.068, 15.826], [3.504, 9.621, 16.196], [1.498, 9.882, 14.289], [1.731, 6.834, 14.32], [3.272, 8.056, 19.642], [10.119, 9.807, 16.159], [8.116, 2.257, 13.144], [1.432, 3.262, 14.608], [1.452, 5.557, 18.048], [8.527, 2.998, 15.668]]}, "run_times": ["melt and quench of 2 cells with the learned potential PET-MAD, 64 runs (161 atoms): 1,928 to 7,036 s each on 4 vCPUs (AMD EPYC, Intel Xeon).", "r²SCAN relaxation, 127 runs (161 atoms): 103 to 718 s each on 16 vCPUs (AMD EPYC, Intel Xeon).", "HSE06 single point, 4 runs (161 atoms): 745 to 790 s each on 16 vCPUs (AMD EPYC, Intel Xeon)."]}